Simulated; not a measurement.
{"formula": "Hg3ZrSe2Br6", "space_group": "P2_1/c", "property": "effective masses", "method": {"name": "r²SCAN+rVV10 without spin–orbit coupling or phonons, as the bare bands' conductivity masses, averaged over each edge's carriers at 300 K", "program": "The DFT code and BoltzTraP2 26.3.1", "known_error": "In our tests against HSE06 with spin–orbit coupling, r²SCAN's mean masses were 8% off for the electrons of 12 semiconductors and 13% off for the holes of nine, which were mostly too light."}, "notes": ["The layers lie in the bc plane.", "A carrier's mass is the harmonic mean over directions.", "The distance to the next band is the least at one k-point, among the states within 0.1 eV of the edge.", "Spin–orbit coupling on its heavy atoms can change the masses markedly.", "Coordinates of k are in the reciprocal axes of the conventional cell.", "The remaining notes are on the crystal's structure and ground state.", "The gap of a halide in r²SCAN+rVV10 is typically 25 to 35% too narrow, by our tests."], "caution": "Some of these results are doubtful; see the notes after them.", "structure": {"cell": {"a": 6.949, "b": 7.567, "c": 13.576, "beta": 92.65}, "sites": [["Hg", "2a", 0, 0, 0], ["Hg", "4e", 0.0067, 0.1931, 0.2645], ["Zr", "2d", 0.5, 0, 0.5], ["Se", "4e", 0.1702, 0.5451, 0.6687], ["Br", "4e", 0.1724, 0.6456, 0.9378], ["Br", "4e", 0.3557, 0.0547, 0.6729], ["Br", "4e", 0.3688, 0.1953, 0.9342]], "relaxed_in": "r²SCAN+rVV10", "starting_structure": "a measured one from the Crystallography Open Database"}, "values": {"electron_mass_mₑ": 1.0, "electron_masses_by_direction_mₑ": {"at 15° from the normal to the ab plane": 0.76, "along b": 0.97, "at 15° from a": 1.5}, "electron_mass_within_layers_mₑ": 0.87, "electron_density_of_states_mass_mₑ": 1.6, "effective_density_of_conduction_states_at_300_K_per_cm3": 5.3e+19, "conduction_bottom_at": "zone-boundary point k = (0.5, 0.5, −0.5)", "distance_to_the_next_conduction_band_eV": 0.0, "hole_mass_mₑ": 2.5, "hole_masses_by_direction_mₑ": {"at 2° from a": 1.4, "along b": 3.4, "at 2° from the normal to the ab plane": 5.3}, "hole_mass_within_layers_mₑ": 4.1, "hole_density_of_states_mass_mₑ": 3.8, "effective_density_of_valence_states_at_300_K_per_cm3": 1.8e+20, "valence_top_at": "near k = (0.1, 0, −0.34)", "distance_to_the_next_valence_band_eV": 0.0}, "ground_state": {"method": "r²SCAN+rVV10", "program": "dft", "energy_above_hull_meV_per_atom": 0, "magnetic_order": "none"}, "notes_on_the_results": {"notes": ["Two bands meet at the conduction bottom, to within 5 meV.", "A check of the slopes at some points suggests that the interpolation makes the holes about 8% too heavy."]}, "run_times": {"this_property": ["r²SCAN+rVV10 single point with band energies, 7 runs (24 atoms, 18 k-points): from 8 s (bands at 1 k-point) to 79 s (bands at 320 k-points) on 16 vCPUs (AMD EPYC), summing to 5.2 min.", "BoltzTraP2, band interpolation and Boltzmann transport (24 atoms, 12 bands, 534 irreducible k-points): 14 s on 4 vCPUs (AMD EPYC).", "Together these used 84 vCPU-minutes."]}}